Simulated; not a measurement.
{"series": "Ions by the loss of Me from GeMe(OMe)ₙ, in the gas", "what_changes": "the number of OMe ligands, n", "about": "These values are gathered from the members' own records, and the series may have further members that aren't given here. A pair of members is compared in the methods that have both. The methods disagree on it if two put it in opposite orders, each by more than any stated margin, and it's otherwise too close to tell if one is within that margin. Signs are counted likewise. A percentage is null where the mean size is within the margin. Agreement between methods doesn't show that they're right.", "quantities": [{"quantity": "the threshold at 0 K of dissociative attachment, with the electron on what is lost, in eV", "methods_and_checks": ["A threshold is the least energy that an electron has to bring for the parts at rest, with no barrier or resonance calculated, and a negative one means that the step gives out energy. Single points in PySCF, in a triple-zeta basis with diffuse functions (quadruple zeta for CCSD(T)), on ωB97X-D3(BJ) structures, with a shared spin–orbit shift and, unless the value is vertical, zero-point energy. A member may never have been made. Each ion has the lowest form that any start reached. Other isomers weren't searched for, and may lie lower. Thresholds of attachment aren't checked against measurements."], "members": [{"member": "e⁻ + GeMe → Ge + CH3⁻", "note": "One determinant may give only part of the spin–orbit lowering of the free Ge, so thresholds that produce it may be too high.", "ωB97M-V": 2.56, "PBE0-D3(BJ)": 2.67, "r²SCAN-D4": 2.63, "B2GP-PLYP-D3(BJ)": 2.61, "CCSD(T)": 2.51}, {"member": "e⁻ + GeMe(OMe) → Ge(OMe) + CH3⁻", "ωB97M-V": 2.75, "PBE0-D3(BJ)": 2.81, "r²SCAN-D4": 2.73, "B2GP-PLYP-D3(BJ)": 2.8, "CCSD(T)": 2.75}, {"member": "e⁻ + GeMe(OMe)2 → Ge(OMe)2 + CH3⁻", "ωB97M-V": 0.87, "PBE0-D3(BJ)": 1.12, "r²SCAN-D4": 1.09, "B2GP-PLYP-D3(BJ)": 0.97, "CCSD(T)": 0.9}, {"member": "e⁻ + GeMe(OMe)3 → Ge(OMe)3 + CH3⁻", "ωB97M-V": 3.4, "PBE0-D3(BJ)": 3.4, "r²SCAN-D4": 3.23, "B2GP-PLYP-D3(BJ)": 3.46}], "agreement": {"margin": 0.05, "all methods": {"on_each_member's_sign": {"agree": 4, "disagree": 0}, "on_each_pair's_order": {"agree": 6, "disagree": 0}}, "PBE0-D3(BJ) against ωB97M-V": {"on_each_member's_sign": {"agree": 4, "disagree": 0}, "on_each_pair's_order": {"agree": 6, "disagree": 0}, "mean_difference": 0.105, "mean_absolute_difference_as_percent_of_the_mean_size": 4.4, "mean_absolute_difference_in_changes_between_members_as_percent_of_their_mean_size": 10.3}, "r²SCAN-D4 against ωB97M-V": {"on_each_member's_sign": {"agree": 4, "disagree": 0}, "on_each_pair's_order": {"agree": 6, "disagree": 0}, "mean_difference": 0.025, "mean_absolute_difference_as_percent_of_the_mean_size": 5.0, "mean_absolute_difference_in_changes_between_members_as_percent_of_their_mean_size": 16.2}, "B2GP-PLYP-D3(BJ) against ωB97M-V": {"on_each_member's_sign": {"agree": 4, "disagree": 0}, "on_each_pair's_order": {"agree": 6, "disagree": 0}, "mean_difference": 0.065, "mean_absolute_difference_as_percent_of_the_mean_size": 2.7, "mean_absolute_difference_in_changes_between_members_as_percent_of_their_mean_size": 2.1}, "CCSD(T) against ωB97M-V": {"on_each_member's_sign": {"agree": 3, "disagree": 0}, "on_each_pair's_order": {"agree": 3, "disagree": 0}, "mean_difference": -0.00667, "mean_absolute_difference_as_percent_of_the_mean_size": 1.3, "mean_absolute_difference_in_changes_between_members_as_percent_of_their_mean_size": 4.3}}}, {"quantity": "the threshold at 0 K of dissociative ionisation, in eV", "methods_and_checks": ["A threshold is the least energy that an electron has to bring for the parts at rest, with no barrier or resonance calculated, and a negative one means that the step gives out energy. Single points in PySCF, in a triple-zeta basis with diffuse functions (quadruple zeta for CCSD(T)), on ωB97X-D3(BJ) structures, with a shared spin–orbit shift and, unless the value is vertical, zero-point energy. A member may never have been made. Each ion has the lowest form that any start reached. Other isomers weren't searched for, and may lie lower. The check that follows covers only the members that are marked as within it. On 16 measured thresholds of dissociative ionisation (of halomethanes, three hydrides and three carbonyls), ωB97M-V is off by a mean of 0.25 eV (2.1%), which passes the limit of 3% that was set beforehand, as do its trends."], "members": [{"member": "e⁻ + GeMe → Ge⁺ + CH3 + 2 e⁻", "ωB97M-V": 10.27, "PBE0-D3(BJ)": 10.42, "r²SCAN-D4": 10.45, "B2GP-PLYP-D3(BJ)": 10.28, "CCSD(T)": 10.35}, {"member": "e⁻ + GeMe(OMe) → Ge(OMe)⁺ + CH3 + 2 e⁻", "ωB97M-V": 9.21, "PBE0-D3(BJ)": 9.27, "r²SCAN-D4": 9.16, "B2GP-PLYP-D3(BJ)": 9.15, "CCSD(T)": 9.27}, {"member": "e⁻ + GeMe(OMe)2 → Ge(OMe)2⁺ (rearranged) + CH3 + 2 e⁻", "note": "Ge(OMe)2⁺ has 1 stretched or broken C–H bond (2.29 Å) and 1 new O–H contact at a bonding distance (0.98 Å). So this value isn't comparable with an intact ion's.", "ωB97M-V": 9.8, "PBE0-D3(BJ)": 9.85, "r²SCAN-D4": 9.78, "B2GP-PLYP-D3(BJ)": 9.83, "CCSD(T)": 9.97}, {"member": "e⁻ + GeMe(OMe)3 → Ge(OMe)3⁺ + CH3 + 2 e⁻", "ωB97M-V": 10.54, "PBE0-D3(BJ)": 10.45, "r²SCAN-D4": 10.29, "B2GP-PLYP-D3(BJ)": 10.38}], "agreement": {"margin": 0.05, "all methods": {"on_each_member's_sign": {"agree": 4, "disagree": 0}, "on_each_pair's_order": {"agree": 5, "disagree": 1}}, "PBE0-D3(BJ) against ωB97M-V": {"on_each_member's_sign": {"agree": 4, "disagree": 0}, "on_each_pair's_order": {"agree": 5, "disagree": 0, "too_close_to_tell": 1}, "mean_difference": 0.0425, "mean_absolute_difference_as_percent_of_the_mean_size": 0.9, "mean_absolute_difference_in_changes_between_members_as_percent_of_their_mean_size": 16.4}, "r²SCAN-D4 against ωB97M-V": {"on_each_member's_sign": {"agree": 4, "disagree": 0}, "on_each_pair's_order": {"agree": 5, "disagree": 1}, "mean_difference": -0.035, "mean_absolute_difference_as_percent_of_the_mean_size": 1.3, "mean_absolute_difference_in_changes_between_members_as_percent_of_their_mean_size": 29.6}, "B2GP-PLYP-D3(BJ) against ωB97M-V": {"on_each_member's_sign": {"agree": 4, "disagree": 0}, "on_each_pair's_order": {"agree": 6, "disagree": 0}, "mean_difference": -0.045, "mean_absolute_difference_as_percent_of_the_mean_size": 0.7, "mean_absolute_difference_in_changes_between_members_as_percent_of_their_mean_size": 14.3}, "CCSD(T) against ωB97M-V": {"on_each_member's_sign": {"agree": 3, "disagree": 0}, "on_each_pair's_order": {"agree": 3, "disagree": 0}, "mean_difference": 0.103, "mean_absolute_difference_as_percent_of_the_mean_size": 1.1, "mean_absolute_difference_in_changes_between_members_as_percent_of_their_mean_size": 10.4}}}, {"quantity": "the threshold at 0 K of dissociative attachment, with the electron on what remains, in eV", "methods_and_checks": ["A threshold is the least energy that an electron has to bring for the parts at rest, with no barrier or resonance calculated, and a negative one means that the step gives out energy. Single points in PySCF, in a triple-zeta basis with diffuse functions (quadruple zeta for CCSD(T)), on ωB97X-D3(BJ) structures, with a shared spin–orbit shift and, unless the value is vertical, zero-point energy. A member may never have been made. Each ion has the lowest form that any start reached. Other isomers weren't searched for, and may lie lower. Thresholds of attachment aren't checked against measurements."], "members": [{"member": "e⁻ + GeMe → Ge⁻ + CH3", "ωB97M-V": 1.45, "PBE0-D3(BJ)": 1.28, "r²SCAN-D4": 1.06, "B2GP-PLYP-D3(BJ)": 1.4, "CCSD(T)": 1.28}, {"member": "e⁻ + GeMe(OMe) → Ge(OMe)⁻ + CH3", "ωB97M-V": 2.19, "PBE0-D3(BJ)": 1.98, "r²SCAN-D4": 1.78, "B2GP-PLYP-D3(BJ)": 2.13, "CCSD(T)": 2.12}, {"member": "e⁻ + GeMe(OMe)2 → Ge(OMe)2⁻ + CH3", "ωB97M-V": 0.72, "PBE0-D3(BJ)": 0.74, "r²SCAN-D4": 0.61, "B2GP-PLYP-D3(BJ)": 0.75, "CCSD(T)": 0.75}, {"member": "e⁻ + GeMe(OMe)3 → Ge(OMe)3⁻ + CH3", "ωB97M-V": 0.84, "PBE0-D3(BJ)": 0.89, "r²SCAN-D4": 0.69, "B2GP-PLYP-D3(BJ)": 0.93}], "agreement": {"margin": 0.05, "all methods": {"on_each_member's_sign": {"agree": 4, "disagree": 0}, "on_each_pair's_order": {"agree": 6, "disagree": 0}}, "PBE0-D3(BJ) against ωB97M-V": {"on_each_member's_sign": {"agree": 4, "disagree": 0}, "on_each_pair's_order": {"agree": 6, "disagree": 0}, "mean_difference": -0.0775, "mean_absolute_difference_as_percent_of_the_mean_size": 8.7, "mean_absolute_difference_in_changes_between_members_as_percent_of_their_mean_size": 19.3}, "r²SCAN-D4 against ωB97M-V": {"on_each_member's_sign": {"agree": 4, "disagree": 0}, "on_each_pair's_order": {"agree": 6, "disagree": 0}, "mean_difference": -0.265, "mean_absolute_difference_as_percent_of_the_mean_size": 20.4, "mean_absolute_difference_in_changes_between_members_as_percent_of_their_mean_size": 22.7}, "B2GP-PLYP-D3(BJ) against ωB97M-V": {"on_each_member's_sign": {"agree": 4, "disagree": 0}, "on_each_pair's_order": {"agree": 6, "disagree": 0}, "mean_difference": 0.0025, "mean_absolute_difference_as_percent_of_the_mean_size": 4.4, "mean_absolute_difference_in_changes_between_members_as_percent_of_their_mean_size": 10.6}, "CCSD(T) against ωB97M-V": {"on_each_member's_sign": {"agree": 3, "disagree": 0}, "on_each_pair's_order": {"agree": 3, "disagree": 0}, "mean_difference": -0.07, "mean_absolute_difference_as_percent_of_the_mean_size": 6.2, "mean_absolute_difference_in_changes_between_members_as_percent_of_their_mean_size": 13.6}}}]}